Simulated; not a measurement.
{"formula": "BaSrOTe", "space_group": "Cmcm", "property": "refractive index and optical absorption", "method": {"name": "r²SCAN+rVV10 by independent particles, moved to HSE06's gap, without excitons, local fields, phonons or spin–orbit coupling", "program": "dft", "known_error": "In our tests on 54 crystals with direct gaps over 1.2 eV, it missed the refractive index measured below the gap by 3% on average, while Abbe numbers were about a quarter too high, and absorption near the edge was often only half the measured."}, "notes": ["If p, d or f levels of Te form a band edge, spin–orbit coupling mixes them, which can brighten a weak or forbidden transition, though not one that parity forbids, and can shrink the spread between polarisations.", "The onsets share the error of HSE06's gap. In our tests on 150 semiconductors to which it gave 1 to 4 eV, HSE06 missed the measured gap by 0.3 eV on average, and was up to about 1 eV too narrow in ionic ones.", "The remaining notes are on the crystal's structure and ground state.", "The gap in r²SCAN+rVV10 is typically 20 to 30% too narrow, by our tests."], "caution": "Some of these results are doubtful; see the notes after them.", "values": {"refractive_index_at_long_wavelengths": 2.17, "electronic_permittivity": 4.69, "refractive_index_at_589_nm": 2.28, "refractive_index_at_589_nm_by_polarisation": {"along a": 2.3, "along b": 2.25, "along c": 2.31}, "birefringence_at_long_wavelengths": 0.039, "birefringence_at_589_nm": 0.058, "abbe_number": 13, "onset_of_direct_absorption_at_1_per_μm_eV": 3.23, "onset_above_band_gap_eV": 0.28, "onset_of_direct_absorption_at_10_per_μm_eV": 3.7, "direct_absorption_at_589_nm_per_μm": 0, "efficiency_of_an_ideal_solar_cell_0.5_μm_thick_by_direct_absorption_percent": 2.4}, "structure": {"cell": {"a": 4.48, "b": 14.943, "c": 7.255}, "sites": [["Ba", "4c", 0, 0.3134, 0.25], ["Sr", "4a", 0, 0, 0], ["O", "4c", 0, 0.8941, 0.25], ["Te", "4c", 0, 0.6205, 0.25]], "relaxed_in": "r²SCAN+rVV10", "starting_structure": "a calculated one from the Open Quantum Materials Database"}, "ground_state": {"method": "r²SCAN+rVV10", "program": "dft", "energy_above_hull_meV_per_atom": 96, "magnetic_order": "none"}, "notes_on_the_results": {"notes": ["Every transition is moved up by 0.41 eV, which makes the least direct gap 2.95 eV, as in HSE06. That is also its band gap.", "The transition across r²SCAN+rVV10's least direct gap, at Γ, is weak: its Kane energy 2|p|²/m is 0.02 eV, as a mean over polarisations (0.06 along a, 0.00 along b and 0.00 along c). The first transition at that point whose mean Kane energy is 1 eV or more lies 0.56 eV higher.", "Some polarisation reaches 1 per μm at 3.21 eV, and at 3.48 eV all of them do, a spread of 0.27 eV. By axis, it is first reached at 3.21 eV along a, 3.48 eV along b and 3.47 eV along c.", "Up to 10 eV, the mean ε₂, smoothed by 0.1 eV, has a peak of 7.9 at 5.4 eV.", "Sunlight (AM1.5G) offers 2.1 mA/cm² above the band gap of 2.95 eV, of which a film 500 nm thick on a mirror, with no reflection at its front, absorbs 1.0. With only the radiative loss of a perfect absorber with that gap, a film's efficiency would be 2.4%.", "Spin–orbit coupling, which is left out, narrows the least direct gap by 0.11 eV, and may move the onsets by as much.", "The remaining notes are on the crystal's structure and ground state.", "The crystal's relaxation began in space group Pnma with 16 atoms in the primitive cell, and ended within 0.03 Å of the higher symmetry of space group Cmcm."]}, "run_times": {"this_property": ["HSE06 single point (8 atoms, 48 k-points): 9 s on 16 vCPUs (AMD EPYC).", "r²SCAN+rVV10 single point with independent-particle optics (8 atoms, 80 k-points, 105 bands, k·p interpolation between the k-points): 95 s on 4 vCPUs (Intel Xeon).", "r²SCAN+rVV10 single point with independent-particle optics (8 atoms, 80 k-points, 1 k-point for the optics, 39 empty bands): 48 s on 4 vCPUs (Intel Xeon).", "Together these used 12 vCPU-minutes."]}}